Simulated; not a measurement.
{"formula": "K2PbNpS4", "space_group": "P2/m", "property": "effective masses", "method": {"name": "r²SCAN+rVV10 without spin–orbit coupling or phonons, as the bare bands' conductivity masses, averaged over each edge's carriers at 300 K", "program": "The DFT code and BoltzTraP2 26.3.1", "known_error": "We have no test on magnets or on bands as narrow as its electrons', whose masses depend strongly on the functional, and whose real carriers often hop as small polarons."}, "notes": ["A carrier's mass is the harmonic mean over directions.", "The distance to the next band is the least at one k-point, among the states within 0.1 eV of the edge.", "The moments are held in their order, which a real crystal may have lost at 300 K. Another order, even of nearly the same energy, can halve or double a heavy mass.", "Values are capped at 50 mₑ. A heavier mass is only rough, and the interpolation's noise can make it far too light.", "In reality an actinide's 5f bands are much changed by spin–orbit coupling and by correlation, which are left out, so the figures for any edge that is made of them are only a rough guide.", "The remaining notes are on the crystal's structure and ground state.", "A partly filled 5f shell has several states in r²SCAN, and a calculation can end in one that is up to 0.1 eV per atom above the lowest, with another gap and another ranking of the magnetic orders.", "The ground state's moments on neptunium are the spins alone, without the orbital moments that spin–orbit coupling brings. The real moments on neptunium, and their order, may be quite different, or they may vanish.", "r²SCAN puts the filled 5f levels of neptunium too high and the empty ones too low, so the real gap may be much wider than r²SCAN's.", "r²SCAN+rVV10 can choose the wrong magnetic order, or give one to a crystal that really has none."], "caution": "Some of these results are doubtful; see the notes after them.", "structure": {"cell": {"a": 7.297, "b": 4.14, "c": 7.56, "beta": 107.89}, "sites": [["K", "1a", 0, 0, 0], ["K", "1e", 0.5, 0.5, 0], ["Pb", "1f", 0, 0.5, 0.5], ["Np", "1g", 0.5, 0, 0.5], ["S", "2m", 0.2656, 0, 0.7098], ["S", "2n", 0.2838, 0.5, 0.2948]], "relaxed_in": "r²SCAN+rVV10", "starting_structure": "a calculated one from the Alexandria database"}, "values": {"electron_mass_mₑ": 14, "electron_masses_by_direction_mₑ": {"along b": 4.8, "at 19° from the normal to the bc plane": "over 50", "at 19° from c": "over 50"}, "electron_density_of_states_mass_mₑ": 14, "effective_density_of_conduction_states_at_300_K_per_cm3": 1.3e+21, "distance_to_the_next_conduction_band_of_its_spin_eV": 0.04, "hole_mass_mₑ": 0.93, "hole_masses_by_direction_mₑ": {"at 8° from a": 0.48, "along b": 1.2, "at 8° from the normal to the ab plane": 3.2}, "hole_density_of_states_mass_mₑ": 1.1, "effective_density_of_valence_states_at_300_K_per_cm3": 3e+19, "distance_to_the_next_valence_band_of_its_spin_eV": 0.22}, "ground_state": {"method": "r²SCAN+rVV10", "program": "dft", "energy_above_hull_meV_per_atom": 0, "magnetic_order": "antiferromagnetic"}, "notes_on_the_results": {"notes": ["Electrons: 4.76 mₑ along b, 170 at 19° from the normal to the bc plane and 260 at 19° from c, with a harmonic mean of 13.6. Their density-of-states mass, with all bands and valleys, is 13.6 mₑ. At the edge's own wavevector, the next band of its spin lies 0.15 eV higher. Among the states within 0.1 eV of the edge, that vertical distance falls to about 0.04 eV.", "The gap of these bands, 0.98 eV, is well under HSE06's, 1.80, so their edges may be other states than the real ones, or have other shapes.", "The magnetic cell is twice as large as the crystal's primitive cell. That folds the bands, so the next band can be the same one, brought from another wavevector."]}, "run_times": {"this_property": ["r²SCAN+rVV10 single point with band energies, 6 runs (16 atoms, 84 k-points, spin-polarised): from 43 s (bands at 1 k-point) to 3.2 min (bands at 320 k-points) on 16 vCPUs, summing to 10 min.", "BoltzTraP2, band interpolation and Boltzmann transport (16 atoms, 12 bands, 537 irreducible k-points): 6 s on 4 vCPUs (AMD EPYC).", "Together these used 2.8 vCPU-hours."]}}